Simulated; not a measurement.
{"formula": "YFePoO6", "space_group": "P-31c", "property": "band gap", "method": {"name": "HSE06, without phonons or spin–orbit coupling, but for the values that name the coupling", "program": "dft", "known_error": "In our tests on 44 magnetic insulators of 3d metals, HSE06 missed the measured gap, mostly an edge of absorption, by 0.7 eV on average, and was usually too wide."}, "notes": ["Whether the gap is direct is judged in the zone of the magnetic cell, which is twice as large as the crystal's primitive cell and folds its bands.", "Excitations within a partly filled d shell can absorb light far below this gap.", "That is with the moments along c, and is only an estimate, since a magnet's band edges may be other states in the two methods.", "The remaining notes are on the crystal's structure and ground state.", "Nearly all the compounds of Po from which the hull is built are copies of like elements' compounds, so a missing competing phase is likelier than usual.", "r²SCAN+U can choose the wrong magnetic order, or give one to a crystal that really has none."], "values": {"band_gap_eV": 2.8, "gap_type": "indirect", "least_direct_gap_eV": 2.94, "band_gap_with_spin_orbit_eV": 2.83, "sizes_of_the_largest_moments_within_atomic_spheres_μB": {"Fe": 4.06}}, "structure": {"cell": {"a": 5.285, "c": 9.776}, "sites": [["Y", "2b", 0, 0, 0], ["Fe", "2c", "1/3", "2/3", 0.25], ["Po", "2d", "2/3", "1/3", 0.25], ["O", "12i", -0.0018, 0.3551, 0.6363]], "relaxed_in": "r²SCAN+U (U = 2.5 eV on Fe)", "starting_structure": "a guess, made by putting other elements into another crystal's structure, with its cell estimated from like compounds, by learned potentials and a fit to DFT's volumes"}, "ground_state": {"method": "r²SCAN+U", "program": "dft", "energy_above_hull_meV_per_atom": 56, "band_gap_eV": 1.79, "band_gap_with_spin_orbit_eV": 1.82, "magnetic_order": "antiferromagnetic"}, "notes_on_the_results": {"notes": ["The gap with spin–orbit coupling is HSE06's, plus the 0.03 eV that the coupling adds to the gap in r²SCAN+U on this structure."]}, "run_times": {"this_property": ["HSE06 single point with band energies (36 atoms, 16 k-points, bands at 5 k-points, spin-polarised): 2.0 min on 32 vCPUs (Intel Xeon)."]}}